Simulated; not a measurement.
{"series": "Ions by the loss of H from aromatic heterocycles, in the gas", "what_changes": "the ring", "about": "These values are gathered from the members' own records, and the series may have further members that aren't given here. A pair of members is compared in the methods that have both. The methods disagree on it if two put it in opposite orders, each by more than any stated margin, and it's otherwise too close to tell if one is within that margin. Signs are counted likewise. A percentage is null where the mean size is within the margin. Agreement between methods doesn't show that they're right.", "quantities": [{"quantity": "the threshold at 0 K of dissociative attachment, with the electron on what is lost, in eV", "methods_and_checks": ["A threshold is the least energy that an electron has to bring for the parts at rest, with no barrier or resonance calculated, and a negative one means that the step gives out energy. Single points in PySCF, in a triple-zeta basis with diffuse functions (quadruple zeta for CCSD(T)), on ωB97X-D3(BJ) structures, with a shared spin–orbit shift and, unless the value is vertical, zero-point energy. A member may never have been made. Each ion has the lowest form that any start reached. Other isomers weren't searched for, and may lie lower. Thresholds of attachment aren't checked against measurements."], "members": [{"member": "e⁻ + pyridine → C5H4N (SMILES [c]1ccncc1) + H⁻", "ωB97M-V": 4.04, "PBE0-D3(BJ)": 4.04, "r²SCAN-D4": 3.84, "B2GP-PLYP-D3(BJ)": 4.23, "CCSD(T)": 4.05}, {"member": "e⁻ + pyridazine → C4H3N2 (SMILES [c]1ccnnc1) + H⁻", "ωB97M-V": 4.05, "PBE0-D3(BJ)": 4.02, "r²SCAN-D4": 3.78, "B2GP-PLYP-D3(BJ)": 4.26, "CCSD(T)": 4.03}, {"member": "e⁻ + pyrimidine → C4H3N2 (SMILES [c]1cncnc1) + H⁻", "ωB97M-V": 4.17, "PBE0-D3(BJ)": 4.15, "r²SCAN-D4": 3.93, "B2GP-PLYP-D3(BJ)": 4.34, "CCSD(T)": 4.14}, {"member": "e⁻ + pyrazine → C4H3N2 (SMILES [c]1cnccn1) + H⁻", "ωB97M-V": 3.86, "PBE0-D3(BJ)": 3.86, "r²SCAN-D4": 3.66, "B2GP-PLYP-D3(BJ)": 4.04, "CCSD(T)": 3.87}, {"member": "e⁻ + pyrrole → C4H4N (SMILES C1=C[N]C=C1) + H⁻", "ωB97M-V": 3.27, "PBE0-D3(BJ)": 3.4, "r²SCAN-D4": 3.24, "B2GP-PLYP-D3(BJ)": 3.52, "CCSD(T)": 3.3}, {"member": "e⁻ + imidazole → C3H3N2 (SMILES C1=CN=C[N]1) + H⁻", "ωB97M-V": 3.31, "PBE0-D3(BJ)": 3.45, "r²SCAN-D4": 3.29, "B2GP-PLYP-D3(BJ)": 3.57, "CCSD(T)": 3.35}, {"member": "e⁻ + pyrazole → C3H3N2 (SMILES C1=C[N]N=C1) + H⁻", "ωB97M-V": 3.88, "PBE0-D3(BJ)": 4.04, "r²SCAN-D4": 3.88, "B2GP-PLYP-D3(BJ)": 4.15, "CCSD(T)": 3.89}, {"member": "e⁻ + triazole → C2H2N3 (SMILES C1=NC=N[N]1) + H⁻", "ωB97M-V": 3.87, "PBE0-D3(BJ)": 4.03, "r²SCAN-D4": 3.87, "B2GP-PLYP-D3(BJ)": 4.14, "CCSD(T)": 3.9}, {"member": "e⁻ + benzotriazole → C6H4N3 (SMILES c1ccc2c(c1)[N]N=N2) + H⁻", "note": "In the reference determinant of B2GP-PLYP-D3(BJ), C6H4N3 (SMILES c1ccc2c(c1)[N]N=N2) is a mixture of spins (⟨S²⟩ is 0.93, against 0.75 for a pure doublet), which makes B2GP-PLYP-D3(BJ) less sure.", "ωB97M-V": 3.7, "PBE0-D3(BJ)": 3.83, "r²SCAN-D4": 3.65, "B2GP-PLYP-D3(BJ)": 4.09, "CCSD(T)": 3.7}, {"member": "e⁻ + furan → C4H3O (SMILES [c]1ccoc1) + H⁻", "ωB97M-V": 4.4, "PBE0-D3(BJ)": 4.41, "r²SCAN-D4": 4.22, "B2GP-PLYP-D3(BJ)": 4.58, "CCSD(T)": 4.39}, {"member": "e⁻ + thiophene → C4H3S (SMILES [c]1ccsc1) + H⁻", "ωB97M-V": 4.21, "PBE0-D3(BJ)": 4.21, "r²SCAN-D4": 4.03, "B2GP-PLYP-D3(BJ)": 4.39, "CCSD(T)": 4.21}], "agreement": {"margin": 0.05, "all methods": {"on_each_member's_sign": {"agree": 11, "disagree": 0}, "on_each_pair's_order": {"agree": 42, "disagree": 2, "too_close_to_tell": 11}}, "PBE0-D3(BJ) against ωB97M-V": {"on_each_member's_sign": {"agree": 11, "disagree": 0}, "on_each_pair's_order": {"agree": 44, "disagree": 0, "too_close_to_tell": 11}, "mean_difference": 0.0618, "mean_absolute_difference_as_percent_of_the_mean_size": 1.8, "mean_absolute_difference_in_changes_between_members_as_percent_of_their_mean_size": 22.1}, "r²SCAN-D4 against ωB97M-V": {"on_each_member's_sign": {"agree": 11, "disagree": 0}, "on_each_pair's_order": {"agree": 43, "disagree": 2, "too_close_to_tell": 10}, "mean_difference": -0.125, "mean_absolute_difference_as_percent_of_the_mean_size": 3.2, "mean_absolute_difference_in_changes_between_members_as_percent_of_their_mean_size": 29.6}, "B2GP-PLYP-D3(BJ) against ωB97M-V": {"on_each_member's_sign": {"agree": 11, "disagree": 0}, "on_each_pair's_order": {"agree": 47, "disagree": 0, "too_close_to_tell": 8}, "mean_difference": 0.232, "mean_absolute_difference_as_percent_of_the_mean_size": 6.0, "mean_absolute_difference_in_changes_between_members_as_percent_of_their_mean_size": 17.4}, "CCSD(T) against ωB97M-V": {"on_each_member's_sign": {"agree": 11, "disagree": 0}, "on_each_pair's_order": {"agree": 49, "disagree": 0, "too_close_to_tell": 6}, "mean_difference": 0.00636, "mean_absolute_difference_as_percent_of_the_mean_size": 0.4, "mean_absolute_difference_in_changes_between_members_as_percent_of_their_mean_size": 6.2}}}, {"quantity": "the threshold at 0 K of dissociative ionisation, in eV", "methods_and_checks": ["A threshold is the least energy that an electron has to bring for the parts at rest, with no barrier or resonance calculated, and a negative one means that the step gives out energy. Single points in PySCF, in a triple-zeta basis with diffuse functions (quadruple zeta for CCSD(T)), on ωB97X-D3(BJ) structures, with a shared spin–orbit shift and, unless the value is vertical, zero-point energy. A member may never have been made. Each ion has the lowest form that any start reached. Other isomers weren't searched for, and may lie lower. The check that follows covers only the members that are marked as within it. On 16 measured thresholds of dissociative ionisation (of halomethanes, three hydrides and three carbonyls), ωB97M-V is off by a mean of 0.25 eV (2.1%), which passes the limit of 3% that was set beforehand, as do its trends."], "members": [{"member": "e⁻ + pyridine → C5H4N⁺ (from the SMILES [c]1ccncc1) + H + 2 e⁻", "note": "It's within the check.", "ωB97M-V": 13.2, "PBE0-D3(BJ)": 13.11, "r²SCAN-D4": 12.9, "B2GP-PLYP-D3(BJ)": 13.18, "CCSD(T)": 13.23}, {"member": "e⁻ + pyridazine → C4H3N2⁺ (from the SMILES [c]1ccnnc1) + H + 2 e⁻", "note": "It's within the check. In ωB97M-V, C4H3N2⁺ (from the SMILES [c]1ccnnc1) is a mixture of spins (⟨S²⟩ is 0.60, against 0.00 for a pure singlet), and no energy is corrected for that.", "ωB97M-V": 13.29, "PBE0-D3(BJ)": 12.92, "r²SCAN-D4": 12.63, "B2GP-PLYP-D3(BJ)": 13.16, "CCSD(T)": 13.18}, {"member": "e⁻ + pyrimidine → C4H3N2⁺ (from the SMILES [c]1cncnc1) + H + 2 e⁻", "note": "It's within the check.", "ωB97M-V": 13.8, "PBE0-D3(BJ)": 13.69, "r²SCAN-D4": 13.5, "B2GP-PLYP-D3(BJ)": 13.65, "CCSD(T)": 13.69}, {"member": "e⁻ + pyrazine → C4H3N2⁺ (from the SMILES [c]1cnccn1) + H + 2 e⁻", "note": "It's within the check.", "ωB97M-V": 12.63, "PBE0-D3(BJ)": 12.5, "r²SCAN-D4": 12.28, "B2GP-PLYP-D3(BJ)": 12.45, "CCSD(T)": 12.52}, {"member": "e⁻ + pyrrole → C4H4N⁺ (from the SMILES C1=C[N]C=C1) + H + 2 e⁻", "note": "It's within the check. The methods disagree on the spin of C4H4N⁺ (from the SMILES C1=C[N]C=C1): the triplet is lower in r²SCAN-D4, by up to 0.10 eV. The relaxed C4H4N⁺ (from the SMILES C1=C[N]C=C1) is taken as the singlet in every method.", "ωB97M-V": 13.05, "PBE0-D3(BJ)": 13.21, "r²SCAN-D4": 13.25, "B2GP-PLYP-D3(BJ)": 13.08, "CCSD(T)": 13.09}, {"member": "e⁻ + imidazole → C3H3N2⁺ (from the SMILES C1=CN=C[N]1) + H + 2 e⁻", "note": "It's within the check.", "ωB97M-V": 13.6, "PBE0-D3(BJ)": 13.78, "r²SCAN-D4": 13.84, "B2GP-PLYP-D3(BJ)": 13.65, "CCSD(T)": 13.67}, {"member": "e⁻ + pyrazole → C3H3N2⁺ (from the SMILES C1=C[N]N=C1) + H + 2 e⁻", "note": "It's within the check.", "ωB97M-V": 14.13, "PBE0-D3(BJ)": 14.01, "r²SCAN-D4": 13.86, "B2GP-PLYP-D3(BJ)": 14.07, "CCSD(T)": 14.19}, {"member": "e⁻ + triazole → C2H2N3⁺ (from the SMILES C1=NC=N[N]1) + H + 2 e⁻", "note": "It's within the check. The singlet of C2H2N3⁺ (from the SMILES C1=NC=N[N]1) lies too close to its triplet to be sure of its spin.", "ωB97M-V": 14.87, "PBE0-D3(BJ)": 14.75, "r²SCAN-D4": 14.58, "B2GP-PLYP-D3(BJ)": 14.82, "CCSD(T)": 14.94}, {"member": "e⁻ + benzotriazole → C6H4N3⁺ (from the SMILES c1ccc2c(c1)[N]N=N2) + H + 2 e⁻", "note": "It's within the check. The methods disagree on the spin of C6H4N3⁺ (from the SMILES c1ccc2c(c1)[N]N=N2): the triplet is lower in r²SCAN-D4, by up to 0.02 eV. The relaxed C6H4N3⁺ (from the SMILES c1ccc2c(c1)[N]N=N2) is taken as the singlet in every method.", "ωB97M-V": 13.54, "PBE0-D3(BJ)": 13.66, "r²SCAN-D4": 13.55, "B2GP-PLYP-D3(BJ)": 13.48, "CCSD(T)": 13.41}, {"member": "e⁻ + furan → C4H3O⁺ (from the SMILES [c]1ccoc1) + H + 2 e⁻", "note": "It's within the check.", "ωB97M-V": 14.03, "PBE0-D3(BJ)": 13.82, "r²SCAN-D4": 13.66, "B2GP-PLYP-D3(BJ)": 13.99, "CCSD(T)": 14.12}, {"member": "e⁻ + thiophene → C4H3S⁺ (from the SMILES [c]1ccsc1) + H + 2 e⁻", "note": "The methods disagree on the spin of C4H3S⁺ (from the SMILES [c]1ccsc1): the triplet is lower in r²SCAN-D4, by up to 0.02 eV. The relaxed C4H3S⁺ (from the SMILES [c]1ccsc1) is taken as the singlet in every method.", "ωB97M-V": 13.53, "PBE0-D3(BJ)": 13.55, "r²SCAN-D4": 13.51, "B2GP-PLYP-D3(BJ)": 13.55, "CCSD(T)": 13.64}], "agreement": {"margin": 0.05, "all methods": {"on_each_member's_sign": {"agree": 11, "disagree": 0}, "on_each_pair's_order": {"agree": 45, "disagree": 6, "too_close_to_tell": 4}}, "PBE0-D3(BJ) against ωB97M-V": {"on_each_member's_sign": {"agree": 11, "disagree": 0}, "on_each_pair's_order": {"agree": 48, "disagree": 4, "too_close_to_tell": 3}, "mean_difference": -0.0609, "mean_absolute_difference_as_percent_of_the_mean_size": 1.1, "mean_absolute_difference_in_changes_between_members_as_percent_of_their_mean_size": 27.7}, "r²SCAN-D4 against ωB97M-V": {"on_each_member's_sign": {"agree": 11, "disagree": 0}, "on_each_pair's_order": {"agree": 46, "disagree": 5, "too_close_to_tell": 4}, "mean_difference": -0.192, "mean_absolute_difference_as_percent_of_the_mean_size": 2.0, "mean_absolute_difference_in_changes_between_members_as_percent_of_their_mean_size": 44.2}, "B2GP-PLYP-D3(BJ) against ωB97M-V": {"on_each_member's_sign": {"agree": 11, "disagree": 0}, "on_each_pair's_order": {"agree": 52, "disagree": 0, "too_close_to_tell": 3}, "mean_difference": -0.0536, "mean_absolute_difference_as_percent_of_the_mean_size": 0.5, "mean_absolute_difference_in_changes_between_members_as_percent_of_their_mean_size": 12.7}, "CCSD(T) against ωB97M-V": {"on_each_member's_sign": {"agree": 11, "disagree": 0}, "on_each_pair's_order": {"agree": 50, "disagree": 0, "too_close_to_tell": 5}, "mean_difference": 0.000909, "mean_absolute_difference_as_percent_of_the_mean_size": 0.6, "mean_absolute_difference_in_changes_between_members_as_percent_of_their_mean_size": 15.3}}}, {"quantity": "the threshold at 0 K of dissociative attachment, with the electron on what remains, in eV", "methods_and_checks": ["A threshold is the least energy that an electron has to bring for the parts at rest, with no barrier or resonance calculated, and a negative one means that the step gives out energy. Single points in PySCF, in a triple-zeta basis with diffuse functions (quadruple zeta for CCSD(T)), on ωB97X-D3(BJ) structures, with a shared spin–orbit shift and, unless the value is vertical, zero-point energy. A member may never have been made. Each ion has the lowest form that any start reached. Other isomers weren't searched for, and may lie lower. Thresholds of attachment aren't checked against measurements."], "members": [{"member": "e⁻ + pyridine → C5H4N⁻ (from the SMILES [c]1ccncc1) + H", "ωB97M-V": 3.3, "PBE0-D3(BJ)": 3.34, "r²SCAN-D4": 3.31, "B2GP-PLYP-D3(BJ)": 3.31, "CCSD(T)": 3.28}, {"member": "e⁻ + pyridazine → C4H3N2⁻ (from the SMILES [c]1ccnnc1) + H", "ωB97M-V": 2.9, "PBE0-D3(BJ)": 2.94, "r²SCAN-D4": 2.92, "B2GP-PLYP-D3(BJ)": 2.9, "CCSD(T)": 2.89}, {"member": "e⁻ + pyrimidine → C4H3N2⁻ (from the SMILES [c]1cncnc1) + H", "ωB97M-V": 3.05, "PBE0-D3(BJ)": 3.08, "r²SCAN-D4": 3.06, "B2GP-PLYP-D3(BJ)": 3.03, "CCSD(T)": 3.02}, {"member": "e⁻ + pyrazine → C4H3N2⁻ (from the SMILES [c]1cnccn1) + H", "ωB97M-V": 3.36, "PBE0-D3(BJ)": 3.41, "r²SCAN-D4": 3.39, "B2GP-PLYP-D3(BJ)": 3.37, "CCSD(T)": 3.32}, {"member": "e⁻ + pyrrole → C4H4N⁻ (from the SMILES C1=C[N]C=C1) + H", "ωB97M-V": 1.94, "PBE0-D3(BJ)": 1.94, "r²SCAN-D4": 1.91, "B2GP-PLYP-D3(BJ)": 1.88, "CCSD(T)": 1.88}, {"member": "e⁻ + imidazole → C3H3N2⁻ (from the SMILES C1=CN=C[N]1) + H", "ωB97M-V": 1.54, "PBE0-D3(BJ)": 1.55, "r²SCAN-D4": 1.52, "B2GP-PLYP-D3(BJ)": 1.48, "CCSD(T)": 1.48}, {"member": "e⁻ + pyrazole → C3H3N2⁻ (from the SMILES C1=C[N]N=C1) + H", "ωB97M-V": 1.76, "PBE0-D3(BJ)": 1.77, "r²SCAN-D4": 1.73, "B2GP-PLYP-D3(BJ)": 1.68, "CCSD(T)": 1.69}, {"member": "e⁻ + triazole → C2H2N3⁻ (from the SMILES C1=NC=N[N]1) + H", "ωB97M-V": 1.31, "PBE0-D3(BJ)": 1.33, "r²SCAN-D4": 1.29, "B2GP-PLYP-D3(BJ)": 1.23, "CCSD(T)": 1.24}, {"member": "e⁻ + benzotriazole → C6H4N3⁻ (from the SMILES c1ccc2c(c1)[N]N=N2) + H", "ωB97M-V": 0.98, "PBE0-D3(BJ)": 0.96, "r²SCAN-D4": 0.91, "B2GP-PLYP-D3(BJ)": 0.86, "CCSD(T)": 0.87}, {"member": "e⁻ + furan → C4H3O⁻ (from the SMILES [c]1ccoc1) + H", "ωB97M-V": 3.5, "PBE0-D3(BJ)": 3.53, "r²SCAN-D4": 3.48, "B2GP-PLYP-D3(BJ)": 3.49, "CCSD(T)": 3.46}, {"member": "e⁻ + thiophene → C4H3S⁻ (from the SMILES [c]1ccsc1) + H", "ωB97M-V": 3.41, "PBE0-D3(BJ)": 3.39, "r²SCAN-D4": 3.31, "B2GP-PLYP-D3(BJ)": 3.36, "CCSD(T)": 3.32}], "agreement": {"margin": 0.05, "all methods": {"on_each_member's_sign": {"agree": 11, "disagree": 0}, "on_each_pair's_order": {"agree": 52, "disagree": 0, "too_close_to_tell": 3}}, "PBE0-D3(BJ) against ωB97M-V": {"on_each_member's_sign": {"agree": 11, "disagree": 0}, "on_each_pair's_order": {"agree": 53, "disagree": 0, "too_close_to_tell": 2}, "mean_difference": 0.0173, "mean_absolute_difference_as_percent_of_the_mean_size": 1.0, "mean_absolute_difference_in_changes_between_members_as_percent_of_their_mean_size": 2.5}, "r²SCAN-D4 against ωB97M-V": {"on_each_member's_sign": {"agree": 11, "disagree": 0}, "on_each_pair's_order": {"agree": 53, "disagree": 0, "too_close_to_tell": 2}, "mean_difference": -0.02, "mean_absolute_difference_as_percent_of_the_mean_size": 1.3, "mean_absolute_difference_in_changes_between_members_as_percent_of_their_mean_size": 3.9}, "B2GP-PLYP-D3(BJ) against ωB97M-V": {"on_each_member's_sign": {"agree": 11, "disagree": 0}, "on_each_pair's_order": {"agree": 53, "disagree": 0, "too_close_to_tell": 2}, "mean_difference": -0.0418, "mean_absolute_difference_as_percent_of_the_mean_size": 1.8, "mean_absolute_difference_in_changes_between_members_as_percent_of_their_mean_size": 4.5}, "CCSD(T) against ωB97M-V": {"on_each_member's_sign": {"agree": 11, "disagree": 0}, "on_each_pair's_order": {"agree": 52, "disagree": 0, "too_close_to_tell": 3}, "mean_difference": -0.0545, "mean_absolute_difference_as_percent_of_the_mean_size": 2.2, "mean_absolute_difference_in_changes_between_members_as_percent_of_their_mean_size": 3.2}}}]}